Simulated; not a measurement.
{"formula": "HfAl3", "space_group": "I4/mmm", "property": "surface energy and work function", "of": {"face": "(1 0 1)", "terminations": ["half a plane of Al, with Al at 0.48 Å, Al at 0.97 Å, Al at 1.45 Å and Hf at 1.96 Å beneath it as cut", "half a plane of Al, with Al at 0.48 Å and Hf at 0.99 Å beneath it as cut"]}, "method": {"name": "r²SCAN on a slab", "program": "our DFT code", "known_error": "In our r²SCAN tests, work functions were 0.2 eV too low on average and up to 0.7 (37 faces of 16 crystals), and five elements' mean surface energies within 21% of measurement; compounds' are untested."}, "notes": ["The surface stress is rough: in our test on one face of a metal, it went from 0.8 to 1.9 N/m with the mesh and the thickness.", "The cut leaves half of one plane on each side, and a face that ends in a whole plane can have very different values.", "The cut breaks 28.7 Al–Al (2.81 to 2.92 Å) and 23.0 Hf–Al (2.81 to 2.99 Å) bonds per nm², for the two new faces together.", "The slab's two sides differ, so its energy and stress are their means, and any pair of numbers is in the order of the terminations.", "The slab is bare and stoichiometric. A learned potential (PET-OMat) chose its cut and starting positions, from which r²SCAN relaxed it, with its middle held. A reconstruction may have been missed, and no other thickness was tried.", "The values leave out spin–orbit coupling."], "caution": "The crystal's structure or ground state is in some doubt; see the notes after the results.", "values": {"mean_surface_energy_J_per_m2": 1.84, "work_function_eV": [4.35, 4.23], "mean_tensile_surface_stress_averaged_over_directions_N_per_m": 2.0, "outer_atoms_move_out_from_slab_middle_A": [{"Al": -0.04}, {"Al": -0.11}]}, "structure": {"cell": {"a": 3.974, "c": 17.07}, "sites": [["Hf", "4e", 0, 0, 0.1194], ["Al", "4c", 0, 0.5, 0], ["Al", "4d", 0, 0.5, 0.25], ["Al", "4e", 0, 0, 0.3749]], "relaxed_in": "r²SCAN", "starting_structure": "a calculated one from the Materials Project", "slab": {"atoms": 48, "thickness_A": 11.6, "surface_cell": {"a": 7.95, "b": 8.99, "gamma": 102.8}}}, "ground_state": {"method": "r²SCAN", "program": "our DFT code", "energy_above_hull_meV_per_atom": 0, "magnetic_order": "none"}, "notes_on_the_results": {"notes": ["Another cut of this face gives 1.88 J/m², as the mean of its two sides.", "Another cut of this face gives 1.87 J/m².", "The remaining notes are on the crystal's structure and ground state.", "Only estimates put some other structures of this formula higher, so one may still be lower. They rest partly on a stored DFT result in ABINIT's r²SCAN, shifted by a fit to the scale of our DFT code's r²SCAN, and partly on a structure that a learned potential relaxed, and DFT didn't."]}, "run_times": {"this_property": ["The learned potential PET-OMat, first guess at the structure, which DFT may not use (8 atoms): 11 s on 4 vCPUs (Intel Xeon).", "The learned potential PET-OMat, screening and relaxations of candidate slabs, 3 runs (at most 112 atoms): from 32 s (1 face) to 2.2 min (14 faces) on 16 vCPUs, summing to 3.5 min.", "Our DFT code, r²SCAN relaxation in a fixed cell, 5 runs (cell with vacuum): from 18 s (16 atoms, 100 k-points, 4 steps) to 2.7 min (48 atoms, 25 k-points, 7 steps) on 16 vCPUs (AMD EPYC), summing to 6.0 min.", "Our DFT code, r²SCAN single point, 7 runs: from 34 s (8 atoms, 1,680 k-points) to 2.0 min (48 atoms, 49 k-points, cell with vacuum) on 16 vCPUs (AMD EPYC), summing to 8.3 min.", "Our DFT code, r²SCAN single point, 3 runs: from 37 s (16 atoms, 196 k-points, cell with vacuum) to 2.5 min (8 atoms, 1,666 k-points) on 4 vCPUs (AMD EPYC), summing to 3.8 min.", "Together these used 5.0 vCPU-hours.", "These runs were for 5 cuts of its faces together."]}}